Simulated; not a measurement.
{"series": "Nb adatoms on bare faces of compounds and semiconductors", "what_changes": "the substrate", "about": "These values are gathered from the members' own records, and the series may have further members that aren't given here. A pair of members is compared in the methods that have both. The methods disagree on it if two put it in opposite orders, each by more than any stated margin, and it's otherwise too close to tell if one is within that margin. Signs are counted likewise. A percentage is null where the mean size is within the margin. Agreement between methods doesn't show that they're right.", "quantities": [{"quantity": "barrier for hopping, in the easiest direction, in eV", "methods_and_checks": ["Plane-wave PAW in the DFT code. Sites and paths were searched on a learned potential that was corrected to each member's first method, and were converged in every semilocal one, while any hybrid's values are single points. A barrier for hopping is the highest saddle on the lowest route that was found from the adatom's lowest site to a copy of it, less that site's energy. On flat faces, mostly of metals, r²SCAN+rVV10's barriers have a median error of 26% against 87 measurements, which misses our mark of 20%. Only 9 of them weren't on metals."], "members": [{"member": "bare AlN(10-10)", "note": "Its own record lists a doubt.", "r²SCAN+rVV10": 0.717, "rev-vdW-DF2": 0.708, "PBEsol": 0.835, "HSE06": 0.679}, {"member": "bare CoSi₂(111), ending in a Si–Co–Si trilayer", "r²SCAN+rVV10": 2.324, "rev-vdW-DF2": 2.104, "RPBE": 2.174}, {"member": "bare GaN(10-10)", "note": "Its own record lists a doubt, and the adatom is only metastable on the surface. A rearranged structure has an adsorption energy of -6.10 eV in r²SCAN+rVV10.", "r²SCAN+rVV10": 1.265, "rev-vdW-DF2": 1.574, "PBEsol": 1.603, "HSE06": 1.092}, {"member": "bare MgO(100)", "r²SCAN+rVV10": 0.552, "rev-vdW-DF2": 0.597, "PBEsol": 0.618, "HSE06": 0.574}, {"member": "bare NiAl(110)", "r²SCAN+rVV10": 0.536, "rev-vdW-DF2": 0.7, "RPBE": 0.556}, {"member": "bare NiSi(010), in the setting Pnma, whose b is the shortest axis", "note": "Its own record lists a doubt, and the adatom is only metastable on the surface.", "r²SCAN+rVV10": 1.999, "rev-vdW-DF2": 1.993, "RPBE": 1.949}, {"member": "bare RuAl(110)", "note": "Its own record lists a doubt.", "rev-vdW-DF2": 1.482, "r²SCAN+rVV10": 1.394, "RPBE": 1.332}, {"member": "bare TaC(100)", "r²SCAN+rVV10": 0.291, "rev-vdW-DF2": 0.176, "RPBE": 0.214}, {"member": "bare TiC(100)", "r²SCAN+rVV10": 0.824, "rev-vdW-DF2": 0.873, "RPBE": 0.958}, {"member": "bare TiN(100)", "note": "Its own record lists a doubt.", "r²SCAN+rVV10": 0.408, "rev-vdW-DF2": 0.279, "RPBE": 0.332}, {"member": "bare TiN(111), ending in Ti", "note": "Its own record lists a doubt.", "rev-vdW-DF2": 0.195, "r²SCAN+rVV10": 0.2, "RPBE": 0.181}, {"member": "bare WC(0001), ending in W", "r²SCAN+rVV10": 0.4, "rev-vdW-DF2": 0.387, "RPBE": 0.369}, {"member": "bare ZrN(100)", "note": "Its own record lists a doubt.", "r²SCAN+rVV10": 1.253, "rev-vdW-DF2": 1.068, "RPBE": 1.142}, {"member": "bare α-Al₂O₃(0001)", "note": "Its own record lists a doubt.", "PBEsol": 1.165}, {"member": "bare α-quartz SiO₂(0001), closed by siloxane bridges", "note": "Its own record lists a doubt.", "rev-vdW-DF2": 0.329}, {"member": "bare β-Mo₂N(001)", "note": "Its own record lists a doubt, and the adatom is only metastable on the surface. A rearranged structure has an adsorption energy of -6.46 eV in rev-vdW-DF2.", "rev-vdW-DF2": 0.675, "r²SCAN+rVV10": 0.643, "RPBE": 0.59}, {"member": "bare θ-TaN(0001), ending in Ta", "note": "Its own record lists a doubt.", "rev-vdW-DF2": 0.142, "r²SCAN+rVV10": 0.165, "RPBE": 0.124}]}, {"quantity": "barrier for hopping, in any other direction, in eV", "methods_and_checks": ["Plane-wave PAW in the DFT code. Sites and paths were searched on a learned potential that was corrected to each member's first method, and were converged in every semilocal one, while any hybrid's values are single points. A barrier for hopping is the highest saddle on the lowest route that was found from the adatom's lowest site to a copy of it, less that site's energy. On flat faces, mostly of metals, r²SCAN+rVV10's barriers have a median error of 26% against 87 measurements, which misses our mark of 20%. Only 9 of them weren't on metals."], "members": [{"member": "bare AlN(10-10)", "note": "Its own record lists a doubt.", "r²SCAN+rVV10": 2.196, "rev-vdW-DF2": 2.698, "PBEsol": 2.89, "HSE06": 2.179}, {"member": "bare GaN(10-10)", "note": "Its own record lists a doubt, and the adatom is only metastable on the surface. A rearranged structure has an adsorption energy of -6.10 eV in r²SCAN+rVV10.", "r²SCAN+rVV10": 3.155, "rev-vdW-DF2": 3.899, "PBEsol": 3.907, "HSE06": 3.044}, {"member": "bare NiAl(110)", "r²SCAN+rVV10": 0.798, "rev-vdW-DF2": 0.918, "RPBE": 0.717}, {"member": "bare NiSi(010), in the setting Pnma, whose b is the shortest axis", "note": "Its own record lists a doubt, and the adatom is only metastable on the surface.", "r²SCAN+rVV10": 2.543, "rev-vdW-DF2": 2.495, "RPBE": 2.701}, {"member": "bare α-quartz SiO₂(0001), closed by siloxane bridges", "note": "Its own record lists a doubt.", "PBEsol": 0.393}], "agreement": {"margin": 0.02, "all methods": {"on_each_member's_sign": {"agree": 4, "disagree": 0}, "on_each_pair's_order": {"agree": 5, "disagree": 1}}, "rev-vdW-DF2 against r²SCAN+rVV10": {"on_each_member's_sign": {"agree": 4, "disagree": 0}, "on_each_pair's_order": {"agree": 5, "disagree": 1}, "mean_difference": 0.33, "mean_absolute_difference_as_percent_of_the_mean_size": 16.3, "mean_absolute_difference_in_changes_between_members_as_percent_of_their_mean_size": 37.2}, "PBEsol against r²SCAN+rVV10": {"on_each_member's_sign": {"agree": 2, "disagree": 0}, "on_each_pair's_order": {"agree": 1, "disagree": 0}, "mean_difference": 0.723, "mean_absolute_difference_as_percent_of_the_mean_size": 27.0, "mean_absolute_difference_in_changes_between_members_as_percent_of_their_mean_size": 6.0}, "HSE06 against r²SCAN+rVV10": {"on_each_member's_sign": {"agree": 2, "disagree": 0}, "on_each_pair's_order": {"agree": 1, "disagree": 0}, "mean_difference": -0.064, "mean_absolute_difference_as_percent_of_the_mean_size": 2.4, "mean_absolute_difference_in_changes_between_members_as_percent_of_their_mean_size": 9.8}, "RPBE against r²SCAN+rVV10": {"on_each_member's_sign": {"agree": 2, "disagree": 0}, "on_each_pair's_order": {"agree": 1, "disagree": 0}, "mean_difference": 0.0385, "mean_absolute_difference_as_percent_of_the_mean_size": 7.2, "mean_absolute_difference_in_changes_between_members_as_percent_of_their_mean_size": 13.7}}}, {"quantity": "adsorption energy, in eV", "methods_and_checks": ["Plane-wave PAW in the DFT code. Sites and paths were searched on a learned potential that was corrected to each member's first method, and were converged in every semilocal one, while any hybrid's values are single points. An adsorption energy is from the clean slab and the free atom, and is negative where the atom binds. Against 26 measured adsorption energies of metal atoms, nearly all on metals, r²SCAN+rVV10's median error is 26% (0.53 eV; always guessing the measured median gives 15%), and it binds too strongly in 21. That misses our mark of 10%."], "members": [{"member": "bare AlN(10-10)", "note": "Its own record lists a doubt.", "r²SCAN+rVV10": -3.731, "rev-vdW-DF2": -4.178, "PBEsol": -4.386, "HSE06+D3(BJ)": -3.832}, {"member": "bare C54-TiSi₂(001)", "note": "Its own record lists a doubt, and the adatom is only metastable on the surface. A rearranged structure has an adsorption energy of -8.69 eV in r²SCAN+rVV10.", "r²SCAN+rVV10": -5.691, "rev-vdW-DF2": -6.047, "RPBE": -5.156}, {"member": "bare CoSi₂(111), ending in a Si–Co–Si trilayer", "r²SCAN+rVV10": -7.54, "rev-vdW-DF2": -7.623, "RPBE": -6.835}, {"member": "bare GaAs(110)", "note": "Its own record lists a doubt, and the adatom is only metastable on the surface.", "r²SCAN+rVV10": -4.27, "rev-vdW-DF2": -4.683, "PBEsol": -5.174, "HSE06+D3(BJ)": -4.434}, {"member": "bare GaN(10-10)", "note": "Its own record lists a doubt, and the adatom is only metastable on the surface. A rearranged structure has an adsorption energy of -6.10 eV in r²SCAN+rVV10.", "r²SCAN+rVV10": -4.758, "rev-vdW-DF2": -5.467, "PBEsol": -5.445, "HSE06+D3(BJ)": -4.667}, {"member": "bare Ge(100), with buckled dimers (p(2×2))", "note": "Its own record lists a doubt, and the adatom is only metastable on the surface. A rearranged structure has an adsorption energy of -6.13 eV in r²SCAN+rVV10.", "r²SCAN+rVV10": -5.712, "rev-vdW-DF2": -6.025, "PBEsol": -6.514, "HSE06+D3(BJ)": -5.529}, {"member": "bare InAs(110)", "note": "Its own record lists a doubt, and the adatom is only metastable on the surface. A rearranged structure has an adsorption energy of -4.57 eV in r²SCAN+rVV10.", "r²SCAN+rVV10": -3.641, "PBEsol": -4.778, "HSE06+D3(BJ)": -3.673}, {"member": "bare InP(110)", "note": "Its own record lists a doubt, and the adatom is only metastable on the surface. A rearranged structure has an adsorption energy of -4.99 eV in r²SCAN+rVV10.", "r²SCAN+rVV10": -3.732, "rev-vdW-DF2": -4.473, "PBEsol": -5.419, "HSE06+D3(BJ)": -3.696}, {"member": "bare MgO(100)", "r²SCAN+rVV10": -1.66, "rev-vdW-DF2": -1.654, "PBEsol": -1.735, "HSE06+D3(BJ)": -1.821}, {"member": "bare NiAl(110)", "r²SCAN+rVV10": -4.299, "rev-vdW-DF2": -4.816, "RPBE": -3.922}, {"member": "bare NiSi(010), in the setting Pnma, whose b is the shortest axis", "note": "Its own record lists a doubt, and the adatom is only metastable on the surface.", "r²SCAN+rVV10": -6.54, "rev-vdW-DF2": -6.998, "RPBE": -6.165}, {"member": "bare RuAl(110)", "note": "Its own record lists a doubt.", "rev-vdW-DF2": -6.871, "r²SCAN+rVV10": -6.326, "RPBE": -5.874}, {"member": "bare Si(100), with buckled dimers (p(2×2))", "note": "Its own record lists a doubt, and the adatom is only metastable on the surface. A rearranged structure has an adsorption energy of -6.35 eV in r²SCAN+rVV10.", "r²SCAN+rVV10": -5.746, "rev-vdW-DF2": -6.168, "PBEsol": -6.748, "HSE06+D3(BJ)": -5.534}, {"member": "bare TaC(100)", "r²SCAN+rVV10": -4.258, "rev-vdW-DF2": -4.848, "RPBE": -3.926}, {"member": "bare TiC(100)", "r²SCAN+rVV10": -4.439, "rev-vdW-DF2": -5.149, "RPBE": -4.209}, {"member": "bare TiN(100)", "note": "Its own record lists a doubt.", "r²SCAN+rVV10": -3.241, "rev-vdW-DF2": -3.887, "RPBE": -2.831}, {"member": "bare TiN(111), ending in Ti", "note": "Its own record lists a doubt.", "rev-vdW-DF2": -5.751, "r²SCAN+rVV10": -5.398, "RPBE": -5.009}, {"member": "bare WC(0001), ending in W", "r²SCAN+rVV10": -5.785, "rev-vdW-DF2": -6.244, "RPBE": -5.345}, {"member": "bare ZrN(100)", "note": "Its own record lists a doubt.", "r²SCAN+rVV10": -3.775, "rev-vdW-DF2": -4.34, "RPBE": -3.355}, {"member": "bare anatase TiO₂(101)", "note": "Its own record lists a doubt, and the adatom is only metastable on the surface. A rearranged structure has an adsorption energy of -6.08 eV in r²SCAN+rVV10.", "r²SCAN+rVV10": -4.705, "rev-vdW-DF2": -5.158, "PBEsol": -5.445, "HSE06+D3(BJ)": -4.094}, {"member": "bare monoclinic HfO₂(-111)", "note": "Its own record lists a doubt, and the adatom is only metastable on the surface. A rearranged structure has an adsorption energy of -3.66 eV in r²SCAN+rVV10.", "r²SCAN+rVV10": -2.921, "HSE06+D3(BJ)": -2.974}, {"member": "bare monoclinic ZrO₂(-111)", "note": "Its own record lists a doubt, and the adatom is only metastable on the surface. A rearranged structure has an adsorption energy of -3.71 eV in r²SCAN+rVV10.", "r²SCAN+rVV10": -3.1, "HSE06+D3(BJ)": -3.171}, {"member": "bare wurtzite ZnO(10-10)", "note": "Its own record lists a doubt, and the adatom is only metastable on the surface. A rearranged structure has an adsorption energy of -7.34 eV in r²SCAN+rVV10.", "r²SCAN+rVV10": -3.814, "rev-vdW-DF2": -4.578, "PBEsol": -4.536, "HSE06+D3(BJ)": -3.451}, {"member": "bare α-Al₂O₃(0001)", "note": "Its own record lists a doubt.", "r²SCAN+rVV10": -3.178, "rev-vdW-DF2": -3.449, "PBEsol": -3.496, "HSE06+D3(BJ)": -3.205}, {"member": "bare α-quartz SiO₂(0001), closed by siloxane bridges", "note": "Its own record lists a doubt.", "r²SCAN+rVV10": -0.535, "rev-vdW-DF2": -0.534, "PBEsol": -0.47, "HSE06+D3(BJ)": -0.594}, {"member": "bare β-Mo₂N(001)", "note": "Its own record lists a doubt, and the adatom is only metastable on the surface. A rearranged structure has an adsorption energy of -6.46 eV in rev-vdW-DF2.", "rev-vdW-DF2": -5.775, "r²SCAN+rVV10": -5.088, "RPBE": -4.598}, {"member": "bare β-Si₃N₄(0001)", "note": "Its own record lists a doubt.", "r²SCAN+rVV10": -7.389, "rev-vdW-DF2": -7.657, "PBEsol": -8.274, "HSE06+D3(BJ)": -7.434}, {"member": "bare θ-TaN(0001), ending in Ta", "note": "Its own record lists a doubt.", "rev-vdW-DF2": -6.338, "r²SCAN+rVV10": -6.136, "RPBE": -5.602}], "agreement": {"margin": 0.02, "all methods": {"on_each_member's_sign": {"agree": 28, "disagree": 0}, "on_each_pair's_order": {"agree": 323, "disagree": 12, "too_close_to_tell": 4}}, "rev-vdW-DF2 against r²SCAN+rVV10": {"on_each_member's_sign": {"agree": 25, "disagree": 0}, "on_each_pair's_order": {"agree": 292, "disagree": 5, "too_close_to_tell": 3}, "mean_difference": -0.439, "mean_absolute_difference_as_percent_of_the_mean_size": 9.3, "mean_absolute_difference_in_changes_between_members_as_percent_of_their_mean_size": 13.9}, "HSE06+D3(BJ) against r²SCAN+rVV10": {"on_each_member's_sign": {"agree": 15, "disagree": 0}, "on_each_pair's_order": {"agree": 99, "disagree": 4, "too_close_to_tell": 2}, "mean_difference": 0.0522, "mean_absolute_difference_as_percent_of_the_mean_size": 3.8, "mean_absolute_difference_in_changes_between_members_as_percent_of_their_mean_size": 11.9}, "PBEsol against r²SCAN+rVV10": {"on_each_member's_sign": {"agree": 13, "disagree": 0}, "on_each_pair's_order": {"agree": 72, "disagree": 4, "too_close_to_tell": 2}, "mean_difference": -0.735, "mean_absolute_difference_as_percent_of_the_mean_size": 18.3, "mean_absolute_difference_in_changes_between_members_as_percent_of_their_mean_size": 25.5}, "RPBE against r²SCAN+rVV10": {"on_each_member's_sign": {"agree": 13, "disagree": 0}, "on_each_pair's_order": {"agree": 77, "disagree": 0, "too_close_to_tell": 1}, "mean_difference": 0.438, "mean_absolute_difference_as_percent_of_the_mean_size": 8.3, "mean_absolute_difference_in_changes_between_members_as_percent_of_their_mean_size": 8.8}}}]}